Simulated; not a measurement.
{"formula": "In7AlAs8", "space_group": "F-43m", "property": "effective masses", "method": {"name": "r²SCAN+rVV10 without spin–orbit coupling or phonons, as the bare bands' conductivity masses, averaged over each edge's carriers at 300 K", "program": "The DFT code and BoltzTraP2 26.3.1", "known_error": "In our tests against HSE06 with spin–orbit coupling, r²SCAN's mean masses were 8% off for the electrons of 12 semiconductors and 13% off for the holes of nine, which were mostly too light."}, "notes": ["The distance to the next band is the least at one k-point, among the states within 0.1 eV of the edge.", "A density-of-states mass gives the effective density of states at 300 K, and can lie under the conductivity mass where a band isn't parabolic.", "Spin–orbit coupling on its heavy atoms can change the masses markedly.", "Spin–orbit coupling splits a degenerate valence top, and in our tests on nine cubic crystals made the holes' density-of-states mass 1.8 times lighter.", "The calculated cell is nearly 8 copies of a smaller one. That folds the bands, so the next band can be the same one, brought from another wavevector."], "caution": "The crystal's structure or ground state is in some doubt; see the notes after the results.", "structure": {"cell": {"a": 12.055}, "sites": [["In", "4a", 0, 0, 0], ["In", "24g", 0.0007, 0.25, 0.25], ["Al", "4b", 0.5, 0.5, 0.5], ["As", "16e", 0.3804, 0.3804, 0.3804], ["As", "16e", 0.875, 0.875, 0.875]], "relaxed_in": "r²SCAN+rVV10", "starting_structure": "an ordered model of a disordered alloy, made by putting other elements into a structure from the Materials Project or the Crystallography Open Database and relaxing it with the learned potential PET-OMat"}, "values": {"electron_mass_mₑ": 0.037, "electron_density_of_states_mass_mₑ": 0.032, "effective_density_of_conduction_states_at_300_K_per_cm3": 1.5e+17, "distance_to_the_next_conduction_band_eV": 0.85, "hole_mass_mₑ": 0.46, "hole_density_of_states_mass_mₑ": 1.6, "effective_density_of_valence_states_at_300_K_per_cm3": 5.3e+19, "distance_to_the_next_valence_band_eV": 0.0}, "ground_state": {"method": "r²SCAN+rVV10", "program": "dft", "energy_above_hull_meV_per_atom": 8, "magnetic_order": "none"}, "notes_on_the_results": {"notes": ["Three bands meet at the valence top.", "The remaining notes are on the crystal's structure and ground state.", "In r²SCAN+rVV10, a gap as narrow as this crystal's is often half the real one, or less."]}, "run_times": {"this_property": ["r²SCAN+rVV10 single point with band energies (16 atoms, 4×4×4 k-mesh, bands at 10 k-points): 13 s on 4 vCPUs (AMD EPYC).", "r²SCAN+rVV10 single point with band energies, 5 runs (16 atoms, 4×4×4 k-mesh): from 19 s (bands at 53 k-points) to 52 s (bands at 320 k-points) on 16 vCPUs (AMD EPYC), summing to 2.9 min.", "BoltzTraP2, band interpolation and Boltzmann transport (16 atoms, 4 bands, 364 irreducible k-points): 5 s on 4 vCPUs (Intel Xeon).", "Together these used 47 vCPU-minutes."]}}